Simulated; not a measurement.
{"formula": "Sm2Te4O11", "space_group": "C2/c", "property": "orbital make-up of the electronic states", "method": {"name": "r²SCAN, with Löwdin's projections of the states", "program": "our DFT code", "known_error": "In our tests on 61 crystals, our DFT code and VASP agreed within 0.05 eV on a centre and 1 point on a share nine times in ten, but another choice of orbitals often changes a share by 10 to 60% of itself, and typically moves a centre by 0.1 eV, or by 0.3 for an early metal's d and 0.7 for a metal's p."}, "notes": ["Our DFT code projects the states on free atoms' orbitals, made orthogonal by Löwdin's method, and our own script averages over energy, so counts and shares are approximate.", "A shell's centre is the mean energy of the middle 80% of its filled states, over all its element's atoms, and its marks are the means around their 10% and 90% points. Its count includes its share of the bonds, so a formally empty shell has one too.", "What a shell has below the lowest energy that is counted, as in the 2s bands of N, O and F, is left out, so its count can be short.", "Energies are from the valence-band top, and states are counted down to −12 eV, or −17 for Te 5s. A shell may have gaps between its marks, so its centre is a mean and needn't be a level. Weight in a distant band can pull a mark far out, and the centre too.", "The shares of the highest filled and the lowest empty state are means over any states that are degenerate with them. Those within 0.3 eV can differ, since a flatter band nearby can outweigh that state.", "The rest of the states lies in shells that aren't named, such as most elements' outer s, or in no orbital, as between the atoms. Most metals' empty p shells aren't projected on, so their neighbours' counts and shares take in part of that weight.", "The d shell of Sm is wide enough to take in part of the neighbours' states, so its weight in the filled states can be too high.", "These states are calculated without spin–orbit coupling, which would split Te 5p.", "The remaining notes are on the crystal's structure and ground state.", "Sm is calculated as trivalent, with its 4f electrons held in the core, so their moment and levels are left out. Its PAW file is pslibrary's, regenerated with an added f projector that was set by agreement with VASP.", "Sm's empty 4f level may really lie below the conduction band, and narrow the gap.", "The gap in r²SCAN is usually too narrow, unless a real 4f level lies inside it.", "The ground state's values with spin–orbit coupling are our DFT code's without it, plus the changes that VASP finds in r²SCAN, since our DFT code can't add it with our PAW files that hold 4f electrons in the core."], "values": {"filled_shells": {"Sm 5d": {"electrons_per_atom": 1.2, "centre_eV": -3.24, "lower_mark_eV": -5.9, "upper_mark_eV": -1.3}, "Te 5s": {"electrons_per_atom": 1.3, "centre_eV": -8.02, "lower_mark_eV": -10.4, "upper_mark_eV": -0.7}, "Te 5p": {"electrons_per_atom": 1.9, "centre_eV": -4.21, "lower_mark_eV": -6.1, "upper_mark_eV": -1.2}, "O 2p": {"electrons_per_atom": 5.0, "centre_eV": -2.53, "lower_mark_eV": -5.6, "upper_mark_eV": -0.8}}, "shares_within_0.3_eV_of_the_valence_band_top_percent": {"O 2p": 71, "Te 5s": 14, "Te 5p": 10, "Sm 5d": 2, "the rest": 3}, "shares_within_0.3_eV_of_the_conduction_band_bottom_percent": {"Te 5p": 50, "O 2p": 21, "Sm 5d": 9, "Te 5s": 4, "the rest": 16}, "shares_of_the_highest_filled_state_percent": {"O 2p": 74, "Te 5s": 13, "Te 5p": 10, "the rest": 3}, "shares_of_the_lowest_empty_state_percent": {"Te 5p": 49, "O 2p": 20, "Sm 5d": 10, "Te 5s": 6, "the rest": 15}}, "structure": {"cell": {"a": 12.563, "b": 5.202, "c": 16.299, "beta": 105.55}, "sites": [["Sm", "8f", 0.118, 0.2465, 0.037], ["Te", "8f", 0.1198, 0.2233, 0.6997], ["Te", "8f", 0.1304, 0.2197, 0.3736], ["O", "4e", 0, 0.6519, 0.25], ["O", "8f", 0.0245, 0.0887, 0.5982], ["O", "8f", 0.0718, 0.3831, 0.4542], ["O", "8f", 0.1462, 0.4471, 0.1694], ["O", "8f", 0.2078, 0.0418, 0.9445], ["O", "8f", 0.2525, 0.4337, 0.3733]], "relaxed_in": "r²SCAN", "starting_structure": "a measured one from the Crystallography Open Database"}, "ground_state": {"method": "r²SCAN", "program": "our DFT code", "energy_above_hull_meV_per_atom": 0, "magnetic_order_without_4f_moments": "none"}, "run_times": {"this_property": ["Our DFT code, r²SCAN single point with density of states (34 atoms, 6×6×6 k-mesh, 12×12×12 k-mesh for the density of states): 6.0 min on 16 vCPUs (AMD EPYC)."]}}